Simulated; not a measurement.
{"formula": "NaCaTaS4", "space_group": "P2_1/m", "property": "band gap", "method": {"name": "HSE06, without phonons or spin–orbit coupling, but for the values that name the coupling", "program": "dft", "known_error": "In our tests on 150 semiconductors to which it gave 1 to 4 eV, HSE06 missed the measured gap by 0.3 eV on average, and was up to about 1 eV too narrow in ionic ones."}, "notes": ["HSE06's band edges were sought on its k-mesh, at points where the ground state's bands lie at or near their edges, and where its own levels pointed to a narrower gap. So a place that symmetry doesn't fix is usually taken from those bands, and is only rough.", "The change that spin–orbit coupling makes to the gap is from HSE06 made self-consistent with it.", "Coordinates of k are in the reciprocal axes of the conventional cell."], "structure": {"cell": {"a": 6.685, "b": 6.853, "c": 7.807, "beta": 106.71}, "sites": [["Na", "2e", 0.2469, 0.25, 0.0617], ["Ca", "2e", 0.2141, 0.25, 0.5523], ["Ta", "2e", 0.7601, 0.25, 0.6936], ["S", "2e", 0.5505, 0.25, 0.8737], ["S", "2e", 0.5664, 0.25, 0.4054], ["S", "4f", 0.0102, 0.0049, 0.2563]], "relaxed_in": "r²SCAN+rVV10", "starting_structure": "a calculated one from the Alexandria database"}, "values": {"band_gap_eV": 3.13, "gap_type": "indirect", "valence_top_at": "near k = (0.41, 0, 0.26)", "conduction_bottom_at": "Γ", "least_direct_gap_eV": 3.25, "least_direct_gap_at": "Γ", "band_gap_with_spin_orbit_eV": 3.13, "least_direct_gap_with_spin_orbit_eV": 3.25}, "ground_state": {"method": "r²SCAN+rVV10", "program": "dft", "energy_above_hull_meV_per_atom": 47, "band_gap_eV": 2.51, "band_gap_with_spin_orbit_eV": 2.5, "magnetic_order": "none"}, "run_times": {"this_property": ["HSE06 single point with band energies, 2 runs (14 atoms): 12 s (12 k-points, bands at 1 k-point) and 17 s (24 k-points, bands at 4 k-points) on 16 vCPUs (Intel Xeon).", "HSE06+SOC single point with band energies (14 atoms, 12 k-points, bands at 1 k-point): 50 s on 16 vCPUs (Intel Xeon).", "Together these used 21 vCPU-minutes."]}}